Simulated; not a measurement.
{"formula": "KLiTiF6", "space_group": "P312", "property": "electric field gradients and quadrupole couplings", "method": {"name": "r²SCAN", "program": "dft", "known_error": "In our tests on 74 crystals, 83 quadrupole couplings of various elements lay typically 10% from the measured ones, and within 25% four times in five, though small ones can be far off."}, "notes": ["The gradients are for atoms at rest. Vzz is the tensor's principal value of largest size. A coupling is the size of eQVzz/h, for the isotope's tabulated quadrupole moment Q (Stone, IAEA, INDC(NDS)-0833, 2021).", "The remaining notes are on the crystal's structure and ground state.", "The gap of a halide in r²SCAN is typically 25 to 35% too narrow, by our tests."], "structure": {"cell": {"a": 5.189, "c": 5.694}, "sites": [["K", "1a", 0, 0, 0], ["Li", "1d", "1/3", "2/3", 0.5], ["Ti", "1f", "2/3", "1/3", 0.5], ["F", "6l", 0.3892, 0.0207, 0.3122]], "relaxed_in": "r²SCAN", "starting_structure": "a calculated one from the Alexandria database"}, "values": {"sites": {"K": {"Vzz_1e21_V_per_m2": -1.57, "asymmetry": 0.0, "isotope": "39K", "quadrupole_coupling_size_MHz": 2.29, "highest_NQR_line_MHz": 1.14}, "Li": {"Vzz_1e21_V_per_m2": -0.027, "asymmetry": 0.0, "isotope": "7Li", "quadrupole_coupling_size_MHz": 0.026, "highest_NQR_line_MHz": 0.013}, "Ti": {"Vzz_1e21_V_per_m2": 0.182, "asymmetry": 0.0, "Vzz_axis": "along c", "isotope": "49Ti", "quadrupole_coupling_size_MHz": 1.08, "highest_NQR_line_MHz": 0.232}, "F": {"Vzz_1e21_V_per_m2": 4.38, "asymmetry": 0.02}}}, "ground_state": {"method": "r²SCAN", "program": "dft", "energy_above_hull_meV_per_atom": 8, "magnetic_order": "none"}, "run_times": {"this_property": ["r²SCAN single point with electric field gradients (9 atoms, 7×7×7 k-mesh): 12 s on 4 vCPUs (Intel Xeon)."]}}